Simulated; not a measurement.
{"formula": "Ag2TeO3", "space_group": "C2/m", "property": "lattice thermal conductivity", "of": {"temperature_K": 300}, "method": {"name": "harmonic phonons by finite displacements in r²SCAN+rVV10", "program": "Our DFT code for the forces and phonopy 4.13 for the interpolation, with our own scripts for the force constants and sums", "known_error": "In our tests of r²SCAN, 11 of 136 crystals with a measured structure had an imaginary mode, and in 7 crystals whose lowest mode was at 20i to 73i cm⁻¹, VASP's lay within 9 cm⁻¹ of it."}, "notes": ["The values leave out spin–orbit coupling.", "The remaining notes are on the crystal's structure and ground state.", "r²SCAN+rVV10 puts Cu's and Ag's filled d levels too high, so such a compound's gap is typically 0.8 to 1.5 eV too narrow, and can close."], "caution": "Some of these results are doubtful; see the notes after them.", "structure": {"cell": {"a": 5.361, "b": 10.263, "c": 8.049, "beta": 92.75}, "sites": [["Ag", "8j", 0.2204, 0.1352, 0.1027], ["Te", "4i", 0.2634, 0, 0.6803], ["O", "4i", 0.0842, 0, 0.312], ["O", "8j", 0.1666, 0.3613, 0.1726]], "relaxed_in": "r²SCAN+rVV10", "starting_structure": "a calculated one from the Open Quantum Materials Database"}, "values": {"conductivity_W_per_m_K": null}, "ground_state": {"method": "r²SCAN+rVV10", "program": "our DFT code", "energy_above_hull_meV_per_atom": 99, "magnetic_order": "none"}, "notes_on_the_results": {"notes": ["No conductivity was calculated, since the Boltzmann equation needs every phonon to be real.", "There are imaginary modes at 4 of the 6 wavevectors that were calculated. The lowest calculated mode is 27i cm⁻¹ at Γ. It has 87% of its kinetic energy on Ag. Ag moves furthest. So the crystal would distort at 0 K, unless zero-point motion prevents it. Heat can make such a structure stable, which harmonic phonons can't show.", "The remaining notes are on the crystal's structure and ground state.", "Another structure of this formula, a measured one (COD 1509697) in space group P2_1/c, lies 57 meV per atom below the crystal."]}, "run_times": {"this_property": ["Our DFT code, r²SCAN+rVV10 single point (12 atoms, 128 k-points): 25 s on 4 vCPUs (Intel Xeon).", "Our DFT code, r²SCAN+rVV10 single point, 89 runs: from 7 s (12 atoms, 128 k-points) to 75 s (24 atoms, 64 k-points) on 16 vCPUs, summing to 42 min.", "Our DFT code, r²SCAN DFPT permittivity and Born charges with their ground state (12 atoms, 75 k-points, further k-points of its own for the field's response): 12 s on 16 vCPUs (AMD EPYC).", "phonopy, phonon spectrum and thermal properties from given force constants (12 atoms): 5 s on 4 vCPUs (AMD EPYC).", "phonopy, phonon density of states from given force constants (12 atoms): 3 s on 4 vCPUs (AMD EPYC).", "Together these used 11 vCPU-hours."]}}